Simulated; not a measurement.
{"formula": "BeSiAsP", "space_group": "Cc", "property": "point defect", "of": {"defect": "Si vacancy"}, "method": {"name": "HSE06 supercell at one k-point, with the atoms held where r²SCAN left them after a search in PBEsol, and corrected for its size", "program": "VASP 6.6.1, with our DFT code for the band gap and the permittivities, and pydefect 0.10.1 for the correction", "known_error": "This sort of defect wasn't checked systematically, but donors' levels deeper than 0.1 eV were 0.3 eV from measured ones on average, and anion vacancies' 0.5 eV."}, "notes": ["Charges from +2 to −4 were calculated, in a supercell of 48 atoms whose images lie 9.8 Å apart. There, at one mean-value k-point, away from Γ, VASP relaxed 57 defect structures with PBEsol, and then, with r²SCAN, the best at each charge that the defect held. A relaxation stops, often at its first step in the second functional, once it is predicted to gain under 4 meV more in the first or 8 meV in the second, and that gain is counted. One that runs out of steps may have up to 50 meV left. The size correction (after Kumagai and Oba) uses a static permittivity of 10.1 to 10.5 by axis.", "VASP then ran HSE06 on six of the defect's structures and on the perfect cell, with the atoms held. Those are the states that were stable in r²SCAN or might become so, and the hybrid hasn't tested any other charge. The valence-band top is the perfect cell's highest level, moved by r²SCAN's step from its k-point to the true top, and the gap of 1.7 eV is HSE06's by our DFT code.", "The remaining notes are on the crystal's structure and ground state.", "The gap in r²SCAN is typically 20 to 30% too narrow, by our tests."], "caution": "Some of these results are doubtful; see the notes after them.", "values": {"host_band_gap_eV": 1.71, "stable_charges": [2, 1, 0, -2], "further_charges_may_be_stable": true, "transition_levels": [{"charges": "+2/+1", "above_valence_band_eV": 0.26, "below_conduction_band_eV": 1.45}, {"charges": "+1/0", "above_valence_band_eV": 0.67, "below_conduction_band_eV": 1.04}, {"charges": "0/-2", "above_valence_band_eV": 1.7, "below_conduction_band_eV": 0.01}]}, "structure": {"cell": {"a": 7.39, "b": 7.39, "c": 6.372, "beta": 125.22}, "sites": [["Be", "4a", 0, 0.133, 0], ["Si", "4a", 0.0134, 0.3807, 0.4999], ["As", "4a", 0.1241, 0.1164, 0.7501], ["P", "4a", 0.1392, 0.3685, 0.2499]], "relaxed_in": "r²SCAN", "starting_structure": "a calculated one from the Open Quantum Materials Database"}, "ground_state": {"method": "r²SCAN", "program": "our DFT code", "energy_above_hull_meV_per_atom": 4, "magnetic_order": "none"}, "notes_on_the_results": {"notes": ["A hybrid can put a charge's structures and spins in another order than r²SCAN does, and tends to favour bonds between anions. So any other one that r²SCAN had relaxed was to be repeated too, if by r²SCAN's differences of energy it would come within 0.2 eV of being stable in HSE06, within 0.5 eV at a charge that HSE06 hadn't yet run, or within 0.8 eV where it has more such bonds than r²SCAN's choice. That added two runs, at a charge of −1 and −2, but none of them changes the stable states.", "As the Fermi level rises through the gap, the defect's charge goes from +2 to +1, then 0, then −2. (+2/+1) lies 0.26 eV above the valence-band top and 1.45 eV below the conduction-band bottom. (+1/0) lies 0.67 eV above the valence-band top and 1.04 eV below the conduction-band bottom. (0/−2) lies 1.70 eV above the valence-band top and 0.01 eV below the conduction-band bottom. It takes more than one electron at once (negative U), and there the charge −1 lies 0.41 eV higher.", "At a charge of −2, with two unpaired electrons and 61% of the atoms' spin on two As and one P, its 2 nearest P (at first 2.26 Å away) move about 0.05 Å inwards, and its 2 nearest As (at first 2.35 Å away) move about 0.1 Å inwards. At a charge of 0, one As atom nearby moves 2.1 Å, into the empty site, and then has 2 P at 2.38 Å and 1 As at 2.46 Å. At a charge of +1, with one unpaired electron and 48% of the atoms' spin on one Si, one As atom nearby moves 2.1 Å, into the empty site, and then has 2 P at 2.37 Å and 1 As at 2.46 Å. At a charge of +2, one As atom nearby moves 2.1 Å, into the empty site, and then has 2 P at 2.36 Å and 1 As at 2.46 Å.", "At a charge of −2 or above, the vacancy's holes can bond the anions around it in many ways. So further starting structures brought those anions together, or moved one towards the empty site. The most promising new structures, if any, were also relaxed in r²SCAN, and count where it finds them clearly lower. A still lower one isn't ruled out. That near the valence-band top, and at so high a charge, (+2/+1) may not lie in the gap at all, given the error of the correction for the cell's size. That near the conduction-band bottom, and at so high a charge, (0/−2) may not lie in the gap at all, given the error of the correction for the cell's size.", "These further numbers aren't settled. Another state at a charge of −1 isn't counted, since a carrier is held only weakly or loosely, and a distortion that wasn't calculated might trap it. If it is counted, then by HSE06's own states, at +2, +1, 0, −1, −2 and −3, the uncounted state at a charge of −1 misses being stable by 0.37 eV.", "Each charge's spin was chosen at a k-point that splits degenerate levels, and in PBEsol unless another came close there, so a higher one may be the true one. At a charge of 0, +1 and +2 it has in effect become As on Si's site beside a vacancy of As. No barrier to that change was calculated, so a plain vacancy may persist, with other levels. Only the nearest neighbours are listed, so longer bonds may be left out.", "The study in r²SCAN has these doubts, which the hybrid hasn't tested. With the Fermi level at the conduction-band bottom, Be on Si's site and a distant vacancy of Be together cost 2.1 eV less, so there this vacancy may turn into such a pair."]}, "run_times": {"this_property": ["Our DFT code, r²SCAN single point (8 atoms, 75 k-points): 9 s on 4 vCPUs (AMD EPYC).", "Our DFT code, HSE06 single point with band energies, 2 runs (8 atoms, 5×5×5 k-mesh): 47 s (bands at 1 k-point) and 58 s (bands at 2 k-points) on 16 vCPUs (AMD EPYC).", "Our DFT code, r²SCAN single point with band energies (8 atoms, 128 k-points, bands at 4 k-points): 12 s on 4 vCPUs (AMD EPYC).", "Our DFT code, r²SCAN DFPT Γ-point phonons, permittivity and Born charges with their ground state (8 atoms, 147 k-points, 686-point k-mesh for the density and further k-points of its own for the field's response): 75 s on 16 vCPUs (AMD EPYC).", "pydefect, finite-size charge corrections, 56 runs: 2 to 3 s each on 4 vCPUs, summing to 2.0 min.", "Its runs, timed or not, include those on the perfect crystal, and the semilocal search for the defect's structures."]}}